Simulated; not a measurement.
{"formula": "BeSiN2", "space_group": "I-42d", "property": "lattice thermal conductivity", "of": {"temperature_K": 600}, "method": {"name": "the phonons' Boltzmann equation with three-phonon, four-phonon and isotope scattering, and wave-like tunnelling between branches, on forces from r²SCAN", "program": "The DFT code, phono3py 4.13 and FourPhonon 1.3, with our own scripts for the force constants", "known_error": "In our test of r²SCAN near 300 K on 44 crystals that are bonded in three dimensions, it lay typically 13% above single crystals' measured values and 50% above polycrystals', and one in ten was off by a factor of 2."}, "notes": ["The crystal is taken as perfectly ordered, and any mixing of its elements on one kind of site, as in a solid solution, would usually lower the conductivity, and greatly if their masses differ widely.", "The conductivity is a mean over directions, for the perfect lattice as it is at 0 K, whether or not that survives to this temperature.", "The force constants were fitted to the forces in 140 randomly displaced supercells, with Born charges found by perturbation theory with r²SCAN.", "The strongest bonds set the cubic forces' share, which says little of a loosely held atom.", "The carriers' medians are weighted by the heat that each mode carries, and that of the free path needn't be the product of the other two. These medians follow whichever modes still carry the heat, so more scattering can raise them.", "Branches are counted from the lowest at each wavevector.", "The phonons' mesh has 1,210 wavevectors, and a listed mode's share of the heat is that of all its equivalent wavevectors together. The modes nearest Γ also stand for the longer waves that the mesh misses, so their shares, and those of the lowest frequencies, depend on the mesh.", "Tunnelling between branches is in the conductivity, and is left out of the shares of the heat and of the medians.", "The grains' walls are taken to scatter every phonon. The values by axis within one grain have the bulk crystal's tunnelling.", "Wavevectors q are in the reciprocal axes of the conventional cell.", "The remaining notes are on the crystal's structure and ground state.", "The gap in r²SCAN is typically 20 to 30% too narrow, by our tests."], "structure": {"cell": {"a": 4.051, "c": 8.116}, "sites": [["Be", "4a", 0, 0, 0], ["Si", "4b", 0, 0, 0.5], ["N", "8d", 0.2558, 0.25, 0.125]], "relaxed_in": "r²SCAN", "starting_structure": "a calculated one from the Alexandria database"}, "values": {"conductivity_W_per_m_K": 69, "conductivity_by_axis_W_per_m_K": {"a": 64, "b": 64, "c": 78}, "isotopically_pure_conductivity_W_per_m_K": 70, "conductivity_in_100_nm_grains_W_per_m_K": 43, "conductivity_by_axis_within_one_100_nm_grain_W_per_m_K": {"a": 41, "b": 41, "c": 46}, "frequency_below_which_heat_is_carried_in_100_nm_grains_cm-1": {"50%": 280, "90%": 560}, "percent_of_heat_by_the_lowest_three_branches_in_100_nm_grains": 62, "lattice_thermal_diffusivity_mm2_per_s": 17, "isochoric_heat_capacity_MJ_per_m3_K": 4.07, "heat_carriers": {"median_free_path_nm": 49, "median_speed_km_per_s": 6.2, "median_lifetime_ps": 7.2, "percent_of_heat_capacity_that_carries_half_the_heat": 3.1}, "frequency_below_which_heat_is_carried_cm-1": {"50%": 233, "90%": 530}, "percent_of_heat_by_frequency_cm-1": {"0 to 100": 14, "100 to 200": 25, "200 to 300": 28, "300 to 400": 10, "400 to 500": 10, "500 to 600": 8, "over 600": 5}, "percent_of_heat_by_branch": {"1": 34, "2": 18, "3": 20, "4": 4, "5": 3, "6": 4, "7 to 24": 16}, "modes_that_carry_the_most_heat": [{"branch": 1, "at": "q = (1/11, 0, 1/5)", "equivalent_wavevectors": 8, "frequency_cm-1": 69, "speed_km_per_s": 6.3, "lifetime_ps": 85, "percent_of_heat": 3.3}, {"branch": 3, "at": "q = (1/11, 0, 0)", "equivalent_wavevectors": 4, "frequency_cm-1": 82, "speed_km_per_s": 11, "lifetime_ps": 48, "percent_of_heat": 3.0}, {"branch": 3, "at": "q = (1/11, 0, 1/5)", "equivalent_wavevectors": 8, "frequency_cm-1": 142, "speed_km_per_s": 12, "lifetime_ps": 13, "percent_of_heat": 1.9}, {"branch": 3, "at": "q = (0, 0, 1/5)", "equivalent_wavevectors": 2, "frequency_cm-1": 96, "speed_km_per_s": 12, "lifetime_ps": 41, "percent_of_heat": 1.6}, {"branch": 1, "at": "q = (1/11, 1/11, 0)", "equivalent_wavevectors": 4, "frequency_cm-1": 63, "speed_km_per_s": 6.0, "lifetime_ps": 84, "percent_of_heat": 1.4}, {"branch": 2, "at": "q = (1/11, 1/11, 1/5)", "equivalent_wavevectors": 8, "frequency_cm-1": 94, "speed_km_per_s": 7.3, "lifetime_ps": 27, "percent_of_heat": 1.2}, {"branch": 1, "at": "q = (2/11, 1/11, 1/5)", "equivalent_wavevectors": 16, "frequency_cm-1": 126, "speed_km_per_s": 6.8, "lifetime_ps": 17, "percent_of_heat": 1.1}, {"branch": 1, "at": "q = (2/11, 1/11, 2/5)", "equivalent_wavevectors": 16, "frequency_cm-1": 148, "speed_km_per_s": 6.0, "lifetime_ps": 21, "percent_of_heat": 1.0}], "heat_capacity_weighted_anharmonic_linewidth_percent_of_frequency": 0.46, "cubic_forces_at_classical_thermal_displacements_percent_of_harmonic": 15, "four_phonon_percent_of_heat_carrying_phonons_scattering": 7, "tunnelling_percent_of_conductivity": 1}, "ground_state": {"method": "r²SCAN", "program": "dft", "energy_above_hull_meV_per_atom": 0, "magnetic_order": "none"}, "notes_on_the_results": {"notes": ["The conductivity would be 11% higher without four-phonon scattering, and 2% lower in the relaxation-time approximation.", "Our own correction for the longest sound waves, which phono3py's mesh samples poorly, gives 7% of the conductivity.", "By the fitted force constants, the lowest optical mode at Γ is 456 cm⁻¹, moving the atoms mostly perpendicular to c, with 64% of its kinetic energy on Si, 24% on N and 12% on Be; and the lowest mode of the waves that double the cell, at q = (1/2, 0, 1/2), is 261 cm⁻¹, with 63% of its kinetic energy on Si and 34% on N.", "A separate calculation of its harmonic spectrum, by frozen waves, found no imaginary mode at its own wavevectors."]}, "run_times": {"this_property": ["Drawing of randomly displaced supercells: 2 s on 4 vCPUs (AMD EPYC).", "r²SCAN single point, 144 runs: from 6 s (24 atoms, 18 k-points) to 14 s (40 atoms, 12 k-points) on 4 vCPUs (AMD EPYC), summing to 22 min.", "r²SCAN DFPT permittivity and Born charges with their ground state (8 atoms, 128 k-points, further k-points of its own for the field's response): 7 s on 4 vCPUs (AMD EPYC).", "phono3py and FourPhonon, phonon Boltzmann transport with three-phonon scattering and randomly sampled four-phonon processes, after a fit of force constants to given forces (8 atoms, 1,210 three-phonon q-points): 2.4 min on 16 vCPUs (AMD EPYC).", "Together these used 2.1 vCPU-hours."]}}